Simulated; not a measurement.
{"formula": "Tl3CeSb2Te6", "space_group": "C2/m", "property": "magnetic ground state among collinear orders", "method": {"name": "r²SCAN+rVV10", "program": "dft", "known_error": "On compounds of Ce, Yb and the actinides in our tests, it told rightly whether a magnet has a net moment or is an antiferromagnet in 29 of 41, and gave moments to 30 of 43 that have no magnetic order. Its competing phases and elements may have used any of our builds. Put on one zero, their energies agreed within 0.13 meV per atom in nine of ten, but about one magnetic run in fifty ended in another state."}, "notes": ["The moments are spins alone, and a site's is that within a sphere whose radius is about 0.4 of its atom's shortest bond.", "The values with spin–orbit coupling rest on a further run, with no atom moved and the spins started along c. All the others leave it out. A small change in Ce's spin doesn't show that the coupling matters little.", "r²SCAN leaves the 4f electron of trivalent Ce at the Fermi level, which can make an insulator a metal. A partly filled 4f shell has several states in r²SCAN, and a calculation can end in one that is up to 0.1 eV per atom above the lowest.", "The ground state's band edges weren't searched for again with spin–orbit coupling, so its gap with that may be too wide. The ground state's two gaps alone don't show whether spin–orbit coupling has inverted the bands.", "Beside the open 4f shell of trivalent Ce, Eu or Yb, the gap in r²SCAN+rVV10 usually opens at the 4f levels, and was 4 to 8 times too narrow in our tests on five oxides.", "With spin–orbit coupling a gap in r²SCAN+rVV10 is usually too narrow, unless the bands are inverted, so it needn't be nearer the real one than the gap without.", "The moment on Ce is the spin alone, without the orbital moment, which opposes the spin and is usually larger."], "caution": "Some of these results are doubtful; see the notes after them.", "values": {"magnetic_order": "antiferromagnetic", "kind_of_order_is_decided_in_this_method": true, "net_moment_μB_per_formula_unit": 0.0, "site_moments_μB": {"Ce": [1.05, -1.05]}, "with_spin_orbit": {"sizes_of_spin_moments_μB": {"Ce": 1.04}}, "without_it_on_the_same_k_points": {"sizes_of_spin_moments_μB": {"Ce": 1.05}}, "list_of_orders": [{"order": "spins opposed in half of the Ce–Ce pairs at 7.77 Å and all at 8.33 Å", "energy_meV_per_magnetic_atom": -45}, {"order": "the ground state's order (spins opposed in all of the Ce–Ce pairs at 7.77 Å and none at 8.33 Å)", "energy_meV_per_magnetic_atom": -44}, {"order": "spins opposed in none of the Ce–Ce pairs at 7.77 Å and all at 8.33 Å", "energy_meV_per_magnetic_atom": -1.9}, {"order": "spins opposed in all of the Ce–Ce pairs at 7.77 Å and all at 8.33 Å", "energy_meV_per_magnetic_atom": -1.3}, {"order": "parallel spins", "energy_meV_per_magnetic_atom": 0}]}, "structure": {"cell": {"a": 7.811, "b": 13.485, "c": 8.298, "beta": 108.18}, "sites": [["Tl", "2a", 0, 0, 0], ["Tl", "4g", 0, 0.3382, 0], ["Ce", "2d", 0, 0.5, 0.5], ["Sb", "4h", 0, 0.1666, 0.5], ["Te", "4i", 0.2277, 0, 0.716], ["Te", "8j", 0.2463, 0.3284, 0.7218]], "relaxed_in": "r²SCAN+rVV10", "starting_structure": "a calculated one from the Alexandria database"}, "ground_state": {"method": "r²SCAN+rVV10", "program": "dft", "energy_above_hull_meV_per_atom": 13}, "notes_on_the_results": {"notes": ["By their coarse meshes of k-points, the list's energies can be several meV off.", "Spins are opposed in all of the Ce–Ce pairs at 7.79 Å and in none at 7.81 Å. The spins form alternating (010) layers, 6.7 Å apart. With its spins parallel, the net moment is 1.00 μB per formula unit, which counts the spin outside the spheres too.", "This is the lowest state found from seven collinear starts. The list's distances and energies, per Ce, are from rougher runs with fewer k-points, on the structure relaxed from parallel spins. With the two compared states relaxed and with the full k-points, this state lies 1.1 meV per Ce below parallel spins. The order that is lowest in the list ends 0.9 meV per Ce above this one. The list leaves out further states, from −0.4 up.", "The list's differences are far larger than the final runs', so its states probably have other fillings of the orbitals, and those differences aren't couplings of the spins."]}}